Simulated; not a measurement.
{"material": "amorphous Li₃₅Si₃₀B₂₇Al₈ oxide", "nominal_atomic_percent": {"Al": 3.48, "B": 11.74, "Li": 15.22, "O": 56.52, "Si": 13.04}, "how_its_cells_were_made": "The learned potential PET-MAD-S 1.6 cooled 6 melts of about 100 atoms (starting temperature 3800 to 4200 K) at 110 to 120 K/ps, with its pressure corrected to DFT's, to 45% of their starting temperature, and then to 300 K in a few ps. VASP, in r²SCAN+rVV10 without spin, then relaxed each glass's atoms and volume at 0 K. Springs kept the hot anions from pairing. So fast a quench leaves more disorder than a real glass has, and the composition may really crystallise or unmix.", "caution": "Some of these results are doubtful; see the notes after them.", "cell": "Number 3 of 6. One cell's values scatter about the glass's.", "atoms_in_the_cell": {"Al": 3, "B": 12, "Li": 15, "O": 56, "Si": 13}, "structure": {"method": "A learned potential's quench, last relaxed in r²SCAN+rVV10 by our DFT code.", "cubic_cell_side_angstrom": 10.49, "positions_angstrom": {"Al": [[3.63, 9.12, 5.19], [3.09, 3.34, 3.99], [5.45, 9.68, 8.52]], "B": [[5.29, 5.74, 6.99], [0.63, 2.61, 3.94], [6.96, 4.03, 0.38], [5.87, 1.75, 0.71], [9.8, 0.14, 0.48], [1.55, 9.72, 1.11], [3.64, 5.45, 2.51], [1.74, 0.48, 8.35], [6.26, 4.85, 8.85], [2.71, 4.56, 0.41], [10.21, 5.88, 5.61], [2.07, 5.85, 8.95]], "Li": [[8.81, 2.0, 10.42], [2.59, 5.82, 5.46], [8.79, 3.28, 7.84], [8.02, 0.61, 2.2], [6.56, 3.71, 6.31], [3.86, 0.76, 2.12], [8.12, 8.93, 9.32], [10.28, 8.2, 1.9], [5.83, 6.85, 4.56], [5.06, 6.54, 10.28], [7.68, 5.23, 4.63], [0.48, 0.32, 2.88], [1.09, 8.18, 4.69], [1.2, 2.06, 1.31], [7.88, 6.13, 7.48]], "O": [[1.61, 2.99, 3.11], [6.17, 7.51, 1.07], [8.86, 0.08, 10.03], [7.39, 9.16, 2.2], [0.86, 1.48, 4.76], [9.89, 3.18, 3.93], [4.55, 9.31, 1.85], [3.83, 6.73, 2.12], [6.9, 2.69, 0.69], [6.24, 9.43, 10.02], [6.62, 9.35, 7.29], [9.86, 1.15, 1.43], [5.56, 5.95, 8.35], [4.97, 0.85, 8.34], [2.04, 0.32, 1.69], [7.09, 4.1, 8.13], [5.29, 8.58, 5.1], [9.12, 5.49, 6.1], [6.18, 0.56, 5.21], [2.61, 8.2, 6.26], [4.07, 8.63, 8.45], [4.92, 2.7, 6.18], [7.41, 3.29, 4.77], [8.07, 4.72, 0.69], [1.59, 9.63, 8.22], [3.64, 0.31, 5.63], [9.35, 2.16, 6.28], [3.62, 3.13, 8.36], [5.93, 4.65, 10.19], [4.61, 2.0, 0.17], [6.15, 0.63, 1.4], [8.31, 6.74, 9.26], [1.29, 4.84, 8.45], [3.61, 5.04, 3.8], [1.93, 7.08, 8.46], [7.22, 6.59, 3.43], [0.27, 9.58, 0.58], [8.84, 7.1, 1.37], [9.86, 3.1, 9.33], [8.68, 0.86, 4.1], [4.0, 5.2, 6.77], [6.2, 5.81, 6.05], [10.19, 9.16, 3.59], [2.14, 8.45, 1.19], [10.39, 5.5, 0.01], [10.07, 10.12, 6.01], [3.45, 4.45, 1.56], [2.52, 1.0, 9.36], [2.93, 5.61, 10.04], [1.11, 1.33, 7.48], [2.52, 3.47, 5.69], [4.27, 2.03, 3.76], [1.69, 3.65, 0.21], [2.82, 8.61, 3.72], [0.78, 6.31, 5.09], [7.89, 9.02, 5.05]], "Si": [[3.36, 8.28, 2.24], [4.77, 1.38, 5.18], [9.2, 9.85, 4.63], [0.16, 1.14, 6.21], [2.6, 8.41, 7.87], [3.96, 1.74, 9.17], [6.07, 9.32, 1.13], [6.49, 9.51, 5.7], [8.86, 6.06, 0.08], [3.67, 3.58, 6.8], [7.41, 7.46, 2.14], [0.44, 4.17, 9.7], [8.69, 2.41, 4.75]]}}, "density": {"method": "The volume that VASP's r²SCAN+rVV10 gave after the learned potential's quench.", "known_error": "It was 4% from the measured density (root mean square) in 45 oxide glasses and dense films.", "g_per_cm3": 2.27}, "thermal_conductivity": {"method": "Calculated by the harmonic theory of Allen and Feldman, in r²SCAN+rVV10 without spin, by our plane-wave PAW DFT code. That relaxed the cell's atoms again at its volume, to 0.003 eV/Å, and found its force constants by perturbation theory, at 500 eV and Γ. They were interpolated to 4×4×4 wavevectors, with the long-ranged forces of the Born charges. A mode's diffusivity sums its couplings to the others by the heat flux, and we gave that sum's delta function a Gaussian's standard deviation of 1.5 meV, which is four spacings of the lower half of the modes. The modes have Bose–Einstein statistics, and the structure is frozen at every temperature. Anharmonicity, the long free paths of sound waves, any electrons' heat and a film's interfaces are left out.", "known_error": "It usually reads low, and it failed its check on films. For about 55 bulk oxide glasses at room temperature, it gave a median 0.8 of the measured value, and 0.65 to 1.1 for eight in ten. About a quarter of those were measured as diffusivities, which we multiplied by our own heat capacities. For 19 oxide and nitride films the median was 0.8 too, but that range was 0.5 to 1.6, and it predicted the changes between one laboratory's films no better than assuming none. In–Zn and In–Ga–Zn oxides read 0.45 to 0.75, and no oxide of Hf or Zr could be checked. Other temperatures are nearly unchecked, and the cold values can be much lower still, as Si₃N₄'s was at 100 K.", "at_300_k_w_per_m_k": 0.747, "along_x_y_and_z_at_300_k_w_per_m_k": [0.715, 0.828, 0.699], "by_temperature_w_per_m_k": {"100 K": 0.364, "150 K": 0.511, "200 K": 0.616, "250 K": 0.692, "300 K": 0.747, "400 K": 0.822, "500 K": 0.869, "600 K": 0.899}}, "dielectric_response": {"method": "Perturbation theory in r²SCAN+rVV10 by our DFT code, on a shifted 2×2×2 mesh, with the ions' part from the harmonic modes at Γ. One soft mode can dominate that part in a cell.", "known_error": "These weren't themselves checked against measurements. In 356 oxide cells both constants were a median 2% above those of a method in VASP, whose static constant erred by about 25% against measured oxides. That one was 1.6 to 1.8 times too high for five of nine films with much La or Zr, and only 0.4 to 0.6 of the four highest measured constants, those of Nb₂O₅, SrTa₂O₆, LaLuO₃ and a bismuth borate.", "electronic_dielectric_constant": 2.34, "static_dielectric_constant": 6.29, "mean_born_charges_e": {"Al": 2.57, "B": 2.04, "Li": 1.07, "O": -1.57, "Si": 3.05}}, "notes_on_the_results": {"caution": ["In this cell, as last relaxed in r²SCAN+rVV10 by our DFT code, boron has only two neighbours within 2 Å at 1 of 12 sites. The learned potential's fast quench often leaves such atoms, which a real glass needn't have. In r²SCAN+rVV10, cells with them typically have a harmonic mode at 1,800 to 2,100 cm⁻¹, which cells without them lack."]}, "run_times": ["r²SCAN+rVV10 relaxation, perturbation theory with a field and Allen–Feldman sums in our DFT code (99 atoms): 312 s on 16 vCPUs (AMD EPYC)."]}